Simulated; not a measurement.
{"formula": "Bi2(SO4)3", "space_group": "P2_1/c", "property": "electric field gradients and quadrupole couplings", "method": {"name": "r²SCAN", "program": "dft", "known_error": "In our tests on 74 crystals, 83 quadrupole couplings of various elements lay typically 10% from the measured ones, and within 25% four times in five, though small ones can be far off."}, "notes": ["The gradients are for atoms at rest. Vzz is the tensor's principal value of largest size. A coupling is the size of eQVzz/h, for the isotope's tabulated quadrupole moment Q (Stone, IAEA, INDC(NDS)-0833, 2021, and for Bi arXiv:2503.19488). A site's number counts its element's sites in the structure's order. The gradients are calculated with harder PAW data than usual, which can change the gradients at elements other than Bi by about a tenth.", "Spin–orbit coupling is left out, which can move the gradients at and beside Bi. In our tests it moved some heavy elements' by next to nothing, and Bi's in Bi₂Se₃ by over half.", "The remaining notes are on the crystal's structure and ground state.", "With spin–orbit coupling a gap in r²SCAN is usually too narrow, so it needn't be nearer the real one than the gap without."], "caution": "The crystal's structure or ground state is in some doubt; see the notes after the results.", "values": {"sites": {"Bi1": {"Vzz_1e21_V_per_m2": -5.61, "asymmetry": 0.05, "Vzz_axis": "at 81° to its shortest bond (to O)", "isotope": "209Bi", "quadrupole_coupling_size_MHz": 57.3, "highest_NQR_line_MHz": 9.54}, "Bi2": {"Vzz_1e21_V_per_m2": 11.0, "asymmetry": 0.17, "Vzz_axis": "at 76° to its shortest bond (to O)", "isotope": "209Bi", "quadrupole_coupling_size_MHz": 112, "highest_NQR_line_MHz": 18.7}, "S1": {"Vzz_1e21_V_per_m2": 0.89, "asymmetry": 0.35, "isotope": "33S", "quadrupole_coupling_size_MHz": 1.49, "highest_NQR_line_MHz": 0.762}, "S2": {"Vzz_1e21_V_per_m2": 1.08, "asymmetry": 0.78, "isotope": "33S", "quadrupole_coupling_size_MHz": 1.81, "highest_NQR_line_MHz": 0.99}, "S3": {"Vzz_1e21_V_per_m2": -1.67, "asymmetry": 0.55, "isotope": "33S", "quadrupole_coupling_size_MHz": 2.81, "highest_NQR_line_MHz": 1.47}, "O1": {"Vzz_1e21_V_per_m2": 14.9, "asymmetry": 0.16, "isotope": "17O", "quadrupole_coupling_size_MHz": 9.19, "highest_NQR_line_MHz": 2.74}, "O2": {"Vzz_1e21_V_per_m2": 14.6, "asymmetry": 0.23, "isotope": "17O", "quadrupole_coupling_size_MHz": 9.05, "highest_NQR_line_MHz": 2.69}, "O3": {"Vzz_1e21_V_per_m2": 14.3, "asymmetry": 0.05, "isotope": "17O", "quadrupole_coupling_size_MHz": 8.84, "highest_NQR_line_MHz": 2.65}, "O4": {"Vzz_1e21_V_per_m2": 13.9, "asymmetry": 0.19, "isotope": "17O", "quadrupole_coupling_size_MHz": 8.58, "highest_NQR_line_MHz": 2.56}, "O5": {"Vzz_1e21_V_per_m2": 13.8, "asymmetry": 0.22, "isotope": "17O", "quadrupole_coupling_size_MHz": 8.55, "highest_NQR_line_MHz": 2.54}, "O6": {"Vzz_1e21_V_per_m2": 13.8, "asymmetry": 0.22, "isotope": "17O", "quadrupole_coupling_size_MHz": 8.55, "highest_NQR_line_MHz": 2.54}, "O7": {"Vzz_1e21_V_per_m2": 12.8, "asymmetry": 0.17, "isotope": "17O", "quadrupole_coupling_size_MHz": 7.95, "highest_NQR_line_MHz": 2.37}, "O8": {"Vzz_1e21_V_per_m2": 14.6, "asymmetry": 0.06, "isotope": "17O", "quadrupole_coupling_size_MHz": 9.06, "highest_NQR_line_MHz": 2.72}, "O9": {"Vzz_1e21_V_per_m2": 14.4, "asymmetry": 0.26, "isotope": "17O", "quadrupole_coupling_size_MHz": 8.93, "highest_NQR_line_MHz": 2.64}, "O10": {"Vzz_1e21_V_per_m2": 13.8, "asymmetry": 0.22, "isotope": "17O", "quadrupole_coupling_size_MHz": 8.56, "highest_NQR_line_MHz": 2.54}, "O11": {"Vzz_1e21_V_per_m2": 13.8, "asymmetry": 0.27, "isotope": "17O", "quadrupole_coupling_size_MHz": 8.52, "highest_NQR_line_MHz": 2.52}, "O12": {"Vzz_1e21_V_per_m2": 13.7, "asymmetry": 0.21, "isotope": "17O", "quadrupole_coupling_size_MHz": 8.49, "highest_NQR_line_MHz": 2.53}}}, "structure": {"cell": {"a": 8.814, "b": 9.433, "c": 14.483, "beta": 121.83}, "sites": [["Bi", "4e", 0.155, 0.0406, 0.3829], ["Bi", "4e", 0.3519, 0.0274, 0.1176], ["S", "4e", 0.0527, 0.7596, 0.5083], ["S", "4e", 0.2457, 0.1057, 0.8389], ["S", "4e", 0.4763, 0.6352, 0.8696], ["O", "4e", 0.0229, 0.6201, 0.9352], ["O", "4e", 0.0279, 0.6919, 0.0972], ["O", "4e", 0.0751, 0.1459, 0.0549], ["O", "4e", 0.1032, -0.0023, 0.7914], ["O", "4e", 0.1712, 0.2519, 0.2996], ["O", "4e", 0.2366, 0.7052, 0.5575], ["O", "4e", 0.4016, 0.6406, 0.9394], ["O", "4e", 0.3389, 0.0997, 0.959], ["O", "4e", 0.3771, 0.078, 0.8063], ["O", "4e", 0.3319, 0.095, 0.5663], ["O", "4e", 0.3731, -0.0249, 0.2843], ["O", "4e", 0.4594, 0.7721, 0.8155]], "relaxed_in": "r²SCAN", "starting_structure": "a calculated one from the Materials Project"}, "ground_state": {"method": "r²SCAN", "program": "dft", "energy_above_hull_meV_per_atom": 20, "magnetic_order": "none"}, "notes_on_the_results": {"notes": ["By Löwdin's projections, Bi1's p orbital along the axis of Vzz holds 0.45 electrons, and the two across it 0.44 each on average; Bi2's p orbital along the axis of Vzz holds 0.41 electrons, and the two across it 0.44 each on average. These counts move charge from anions to cations, so they compare only between sites with like neighbours, and to about 0.03 electron. In our tests an imbalance of under 0.2 electron followed the gradient poorly.", "The remaining notes are on the crystal's structure and ground state.", "The crystal's relaxation moved far from the starting structure.", "The crystal lies 20 meV per atom above another structure of this formula, one from the Materials Project in space group C2/c.", "The ground state's band edges weren't searched for again with spin–orbit coupling, so its gap with that may be too wide.", "Without spin–orbit coupling, a wide gap in r²SCAN of an oxide of Bi is typically within about 10% of the measured edge of absorption."]}, "run_times": {"this_property": ["r²SCAN single point with electric field gradients (68 atoms, 36 k-points, 800 eV cutoff): 1.7 min on 16 vCPUs (Intel Xeon).", "r²SCAN single point (68 atoms, 36 k-points): 1.7 min on 16 vCPUs (Intel Xeon).", "Together these used 55 vCPU-minutes."]}}